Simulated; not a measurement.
{"formula": "GeS0.75Se0.25", "space_group": "Pnma", "property": "random alloy", "of": {"alloy": "GeS1-xSex", "x": 0.25}, "method": {"name": "r²SCAN+rVV10 on a special quasirandom cell of 96 atoms, at 0 K and without the entropy of mixing; the gap is HSE06's without spin–orbit coupling, self-consistent on one k-point, plus what a dense mesh adds in the end members, and with degenerate band edges averaged", "program": "The DFT code, and icet 4.0 for the arrangement", "known_error": "In our tests on 150 semiconductors to which it gave 1 to 4 eV, HSE06 missed the measured gap by 0.3 eV on average, and was up to about 1 eV too narrow in ionic ones; in 15 alloys, mostly of tetrahedral semiconductors, its bowing was 0.2 eV off on average."}, "notes": ["A point with no name holds a band edge of an end member, and in the alloy may lie on a valley's slope.", "The distances are means over each shared site's 3 nearest atoms.", "Coordinates of k are in the reciprocal axes of the conventional cell."], "caution": "Some of these results are doubtful; see the notes after them.", "values": {"band_gap_eV": 1.61, "band_gap_with_spin_orbit_eV": 1.6, "gap_type": null, "valence_top_at": "Γ", "conduction_bottom_at": "Γ", "gaps_to_the_conduction_edge_at_other_points_eV": {"near k = (0, 0.36, 0)": 1.61, "near k = (0, 0.48, 0.09)": 1.67, "near k = (0, 0.38, 0.22)": 1.71}, "bowing_at_this_x_eV": 0.04, "end_members_gaps_in_this_structure_eV": {"GeS": 1.69, "GeSe": 1.36}, "mixing_energy_meV_per_atom": 3.7, "interaction_parameter_eV_per_shared_site": 0.039, "formation_energy_eV_per_atom": -0.259, "density_g_per_cm3": 4.44, "volume_Å3_per_atom": 21.79, "volume_above_vegards_law_percent": 0.4, "mean_nearest_neighbour_distances_Å": {"Ge–S": 2.43, "Ge–Se": 2.55}}, "structure": {"cell": {"a": 10.691, "b": 3.648, "c": 4.469}, "sites": [["Ge", "4c", 0.1248, 0.25, 0.1262], [{"S": 0.75, "Se": 0.25}, "4c", 0.3484, 0.25, 0.9885]], "relaxed_in": "r²SCAN+rVV10", "starting_structure": "one between the relaxed GeS and GeSe, both begun in the structure of GeS, which is a measured one from the Crystallography Open Database"}, "ground_state": {"method": "r²SCAN+rVV10", "program": "dft", "energy_above_hull_meV_per_atom": 26}, "notes_on_the_results": {"notes": ["The direct and indirect gaps are too close to tell which is the smaller.", "Among measured and predicted phases the hull is of GeS2 (I-42d), GeSe (R-3m) and Ge, and lies 22 meV per atom below the end members in this structure, from which the mixing energy is taken.", "The structure is the supercell's average, in GeS's symmetry, and the atoms lie up to 0.12 Å from its sites. A learned potential took the relaxation's first steps, and DFT finished it.", "The formation energy is relative to diamond Ge, orthorhombic S₈ and trigonal Se.", "The GeSe on the hull lies 29 meV per atom below a measured form, which is in space group Pnma (COD 1528768)."]}, "run_times": {"this_property": ["r²SCAN+rVV10 single point, 4 runs (8 atoms): from 9 s (60 k-points, spin-polarised) to 17 s (50 k-points, spin-polarised) on 4 vCPUs, summing to 53 s.", "r²SCAN+rVV10 relaxation, 3 runs (8 atoms): from 16 s (60 k-points, 9 steps) to 27 s (50 k-points, 9 steps) on 4 vCPUs, summing to 67 s.", "r²SCAN+rVV10 relaxation, 2 runs: 16 s (8 atoms, 210 k-points, 9 steps) and 3.2 min (96 atoms, 2×2×2 k-mesh, 8 steps) on 16 vCPUs (AMD EPYC).", "r²SCAN+rVV10 single point with band energies, 6 runs (8 atoms): from 5 s (60 k-points, bands at 14 k-points) to 12 s (60 k-points, bands at 84 k-points) on 4 vCPUs, summing to 49 s.", "r²SCAN+rVV10 single point with band energies (96 atoms, 1 k-point, bands at 7 k-points): 69 s on 16 vCPUs (AMD EPYC).", "The learned potential PET-MAD, first guess at the structure, which DFT may not use (8 atoms): 9 s on 4 vCPUs (AMD EPYC).", "The learned potential PET-MAD, relaxations of the shaken end members, with the choice of their supercell (96 atoms): 68 s on 4 vCPUs (AMD EPYC).", "HSE06 single point with band energies, 4 runs (8 atoms, bands at 5 k-points): from 21 s (96 k-points) to 38 s (108 k-points) on 16 vCPUs (AMD EPYC), summing to 1.9 min.", "icet and the learned potential PET-MAD, search for a special quasirandom structure, and its relaxation to start DFT from (96 atoms): 57 s on 4 vCPUs (AMD EPYC).", "r²SCAN+rVV10+SOC single point with band energies, 2 runs (8 atoms, 12 k-points, bands at 5 k-points): 12 to 15 s each on 4 vCPUs (AMD EPYC).", "HSE06 single point with unfolded bands (96 atoms, 1 k-point, bands at 5 k-points): 50 min on 32 vCPUs (AMD EPYC).", "Together these used 29 vCPU-hours.", "Its runs, timed or not, include those on its pure end members."]}}